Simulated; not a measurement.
{"formula": "K2(OH)Cl", "space_group": "P2_1/m", "property": "spin–orbit splittings at the band edges", "method": {"name": "r²SCAN with spin–orbit coupling", "program": "dft", "known_error": "In our tests on 11 semiconductors with no atom heavier than tellurium, r²SCAN's split-off energies were typically 5% under the measured ones (in Carrier and Wei, arXiv:cond-mat/0403409), while its gaps are usually too narrow, and its spin splittings have had only one test against measurement (Sakano et al., arXiv:1205.3005)."}, "notes": ["The bands, and so the gap, were made self-consistent with spin–orbit coupling, with no atom moved.", "The crystal has an inversion, which with time reversal keeps every level twofold, so no band's spins are split.", "The remaining notes are on the crystal's structure and ground state.", "The gap in r²SCAN is typically 20 to 30% too narrow, by our tests."], "structure": {"cell": {"a": 6.401, "b": 4.204, "c": 8.165, "beta": 107.49}, "sites": [["K", "2e", 0.2181, 0.25, 0.46], ["K", "2e", 0.2109, 0.25, 0.891], ["O", "2e", 0.8035, 0.25, 0.326], ["H", "2e", 0.6457, 0.25, 0.2843], ["Cl", "2e", 0.6847, 0.25, 0.8032]], "relaxed_in": "r²SCAN", "starting_structure": "a calculated one, made by putting other elements into a structure from the Materials Project or the Crystallography Open Database and relaxing it with the learned potential PET-OMat"}, "values": {"r²SCAN_gap_without_the_coupling_eV": 4.5, "r²SCAN_gap_with_the_coupling_eV": 4.5, "valence_top_at": "Γ", "conduction_bottom_at": "Γ", "valence_spin_splitting_meV": 0, "valence_spin_splitting_coefficient_α_eV_Å": 0, "conduction_spin_splitting_meV": 0, "conduction_spin_splitting_coefficient_α_eV_Å": 0}, "ground_state": {"method": "r²SCAN", "program": "dft", "energy_above_hull_meV_per_atom": 8, "magnetic_order": "none"}, "notes_on_the_results": {"notes": ["Without the coupling, neither edge is a threefold level that lies clear of the other bands, so no split-off energy is given."]}, "run_times": {"this_property": ["r²SCAN+SOC single point with band energies (10 atoms, 50 k-points, with a search for the band edges over many further k-points): 9 s on 16 vCPUs (Intel Xeon)."]}}